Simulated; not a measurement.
{"material": "Nb(110) on SiO₂(101) (α-cristobalite structure)", "family": "metal films on ceramics with which they would react", "design": {"metal": "Nb(110)", "substrate": "cristobalite-SiO2(101)"}, "interface": "Nb(110) on SiO₂(101) (α-cristobalite structure)", "metal_structure": "bcc", "model": "A clean film on a clean face, at 0 K. It is strained to a common cell with at least six of its atoms to a layer, and never to a smaller one or a multiple of that, even where the two lattices match, so it usually meets the face at many different sites. The work of adhesion is the work to part them, or twice the metal's surface energy if that is less. The contact angle follows from it by the Young–Dupré equation.", "method": "r²SCAN+rVV10 with PAW, in the DFT code. The learned potential PET-MAD searched for the face's reconstruction and the film's placing, and DFT relaxed the lowest that it found, with the ceramic's lower half held and the film's outer layers rigid. There is no dipole correction. The search had left different reconstructions on the slab's top and its underside, and the film was laid on each. The first is the top's, and the second is the underside's, copied to the top. The work is counted from the more stable interface, which is the second, to the lower of the two bare slabs and of the two free films. The structures, the distances and the work before the sides relax are that interface's. The ceramic's surface energy is that of a slab with the lower of those two reconstructions on both sides, by r²SCAN+rVV10, with its own PAW datasets and a smooth cutoff centred on 540 eV. Each material's crystal, the ceramic's surface energy and the metal's were calculated once beforehand, and aren't among this design's timed runs. The crystals are from the DFT code, and a surface energy whose method isn't given above is from the DFT code.", "check_against_measurements": {"summary": "This method failed its check. On 45 pairs that would react, changes in the work of adhesion were 1.3 J/m² from those of liquid drops, mostly read at second hand, where 0.45 was allowed and predicting none gives 0.94. Under half of the large changes had the right sign. The drops' works were divided by 0.78, for temperature. A real drop lies on the products of its reaction, while this film lies on the unreacted crystal. The angle was not scored, and the height and any barrier are unchecked.", "properties": {}}, "caution": "Some of these results are doubtful; see the notes after them.", "work_of_adhesion_J_per_m2": null, "work_to_part_J_per_m2": null, "work_to_part_before_sides_relax_J_per_m2": null, "work_to_part_by_PET_MAD_J_per_m2": null, "given_back_as_sides_relax_J_per_m2": null, "contact_angle_degrees": null, "metal_surface_energy_J_per_m2": 2.48, "ceramic_surface_energy_mean_of_both_faces_J_per_m2": 0.78, "first_layer_above_highest_ceramic_atom_angstrom": null, "first_layer_to_nearest_ceramic_atom": null, "in_the_top_angstrom_of_a_cell_of_the_bare_face": "1 O, for the reconstruction under the film", "area_angstrom2": 81.6, "film_principal_strains": [0.0163, -0.0491], "angle_as_laid_between_film_shortest_in_plane_bond_and_face_shortest_repeat_degrees": 15.8, "k_mesh": [3, 3, 1], "electron_barrier_with_HSE06_edges_eV": null, "ceramic_HSE06_gap_on_its_mesh_eV": 7.63, "barrier_range_over_the_middle_atoms_eV": null, "barrier_definition": "The bulk's HSE06 conduction edge, lined up on the electrostatic potential at the slab's middle atoms, less the slab's r²SCAN+rVV10 Fermi level. The range is the span of those atoms' line-ups. That span is between single sites of a thin, relaxed slab, and isn't the mean's error. In 173 test designs the innermost atoms alone moved the mean by at most about 0.25 eV.", "crystals": ["SiO₂ is indexed in P41212, with a = 4.897 Å, c = 6.746 Å, as DFT relaxed it. It started from the Crystallography Open Database's entry 9009686, which PET-MAD relaxed first."], "structure_relaxed_by_PET_MAD": {"cell_angstrom": [[-8.336, 0.0, 0.0], [0.0, -9.794, 0.0], [0.0, 0.0, 36.13]], "elements": ["O", "O", "O", "O", "Si", "Si", "O", "O", "Si", "Si", "O", "O", "O", "O", "Si", "Si", "O", "O", "Si", "Si", "O", "O", "O", "O", "O", "O", "O", "O", "Si", "Si", "O", "O", "Si", "Si", "O", "O", "O", "O", "Si", "Si", "O", "O", "Si", "Si", "O", "O", "O", "O", "O", "O", "O", "O", "Si", "Si", "O", "O", "Si", "Si", "O", "O", "O", "O", "Si", "Si", "O", "O", "Si", "Si", "O", "O", "O", "O", "O", "O", "O", "O", "Si", "Si", "O", "O", "Si", "Si", "O", "O", "O", "O", "Si", "Si", "O", "O", "Si", "Si", "O", "O", "O", "O", "Nb", "Nb", "Nb", "Nb", "Nb", "Nb", "Nb", "Nb", "Nb", "Nb", "Nb", "Nb", "Nb", "Nb", "Nb", "Nb", "Nb", "Nb", "Nb", "Nb", "Nb", "Nb", "Nb", "Nb", "Nb", "Nb", "Nb", "Nb", "Nb", "Nb", "Nb", "Nb", "Nb", "Nb", "Nb", "Nb", "Nb", "Nb", "Nb", "Nb", "Nb", "Nb", "Nb", "Nb"], "positions_angstrom": [[-5.527, -2.092, 5.5], [-5.527, -6.988, 5.5], [-7.74, -3.398, 6.55], [-7.74, -8.296, 6.55], [-0.417, -3.938, 7.697], [-0.417, -8.835, 7.697], [-0.844, -0.573, 7.425], [-0.844, -5.47, 7.425], [-4.929, -1.136, 6.72], [-4.929, -6.033, 6.72], [-5.401, -4.517, 6.678], [-5.401, -9.414, 6.678], [-5.673, -2.089, 7.857], [-5.673, -6.986, 7.857], [-6.161, -3.112, 6.639], [-6.161, -8.008, 6.639], [-1.748, -3.034, 7.692], [-1.748, -7.931, 7.692], [-2.122, -1.474, 7.845], [-2.122, -6.371, 7.845], [-3.333, -1.141, 6.838], [-3.333, -6.038, 6.838], [-7.99, -3.81, 9.103], [-7.99, -8.707, 9.103], [-2.543, -1.165, 9.364], [-2.543, -6.062, 9.364], [-5.753, -3.881, 10.438], [-5.753, -8.778, 10.438], [-7.338, -4.156, 10.53], [-7.338, -9.053, 10.53], [-7.6, -0.81, 10.88], [-7.6, -5.707, 10.88], [-2.906, -1.03, 10.928], [-2.906, -5.927, 10.928], [-3.278, -4.384, 11.217], [-3.278, -9.28, 11.217], [-4.184, -1.937, 11.312], [-4.184, -6.834, 11.312], [-4.594, -3.488, 11.488], [-4.594, -8.385, 11.488], [-8.035, -3.246, 11.67], [-8.035, -8.143, 11.67], [-0.061, -1.706, 11.965], [-0.061, -6.602, 11.965], [-1.648, -1.459, 11.833], [-1.648, -6.356, 11.833], [-5.099, -3.716, 13.015], [-5.148, -8.66, 12.996], [-7.942, -1.332, 13.474], [-7.982, -6.208, 13.483], [-3.083, -3.898, 14.756], [-3.054, -8.79, 14.568], [-4.661, -4.119, 14.498], [-4.646, -9.034, 14.468], [-4.963, -0.782, 14.842], [-5.022, -5.673, 14.754], [-0.137, -1.038, 14.957], [-0.166, -5.946, 14.979], [-0.555, -4.4, 15.237], [-0.531, -9.276, 15.137], [-1.44, -1.924, 15.325], [-1.467, -6.837, 15.349], [-1.806, -3.464, 15.621], [-1.823, -8.399, 15.513], [-5.48, -3.246, 15.592], [-5.406, -8.132, 15.585], [-5.718, -1.692, 15.935], [-5.72, -6.582, 15.879], [-7.292, -1.385, 16.006], [-7.304, -6.337, 15.996], [-2.114, -3.559, 17.224], [-2.224, -8.652, 17.07], [-5.117, -1.388, 17.414], [-5.101, -6.18, 17.326], [-1.452, -3.692, 19.804], [-1.492, -8.446, 19.596], [-2.62, -3.932, 18.688], [-2.685, -8.86, 18.576], [-3.057, -0.6, 18.891], [-2.987, -5.498, 18.788], [-7.0, -0.745, 19.959], [-6.892, -5.646, 19.781], [-7.439, -4.501, 18.729], [-7.538, -9.621, 18.704], [-7.738, -2.152, 20.164], [-7.648, -7.045, 19.636], [-8.199, -3.658, 19.92], [-8.247, -8.518, 19.697], [-3.907, -3.04, 19.12], [-3.956, -7.936, 18.947], [-4.374, -1.52, 18.815], [-4.32, -6.389, 18.696], [-5.419, -0.988, 19.97], [-5.321, -5.883, 19.885], [-7.506, -4.723, 21.057], [-7.678, -9.405, 21.029], [-9.133, -6.674, 23.63], [-11.324, -8.411, 23.605], [-9.945, -3.937, 23.676], [-12.185, -5.718, 23.601], [-14.378, -7.458, 23.634], [-8.254, -9.291, 23.301], [-10.564, -1.232, 23.621], [-12.933, -3.084, 23.623], [-6.925, -4.823, 23.309], [-13.566, -0.391, 23.668], [-7.59, -2.167, 23.666], [-7.579, -7.065, 25.857], [-9.828, -8.841, 25.881], [-8.349, -4.401, 25.876], [-10.623, -6.181, 25.912], [-12.868, -7.948, 25.912], [-6.806, 0.066, 25.874], [-9.081, -1.709, 25.898], [-11.378, -3.506, 25.912], [-13.662, -5.289, 25.877], [-12.112, -0.824, 25.914], [-14.406, -2.626, 25.898], [-9.089, -6.621, 28.3], [-11.362, -8.402, 28.3], [-9.847, -3.95, 28.3], [-12.12, -5.73, 28.3], [-14.394, -7.511, 28.3], [-8.331, -9.292, 28.3], [-10.605, -1.279, 28.3], [-12.878, -3.06, 28.3], [-6.816, -4.84, 28.3], [-13.636, -0.388, 28.3], [-7.574, -2.169, 28.3], [-7.574, -7.066, 30.63], [-9.847, -8.847, 30.63], [-8.331, -4.395, 30.63], [-10.605, -6.176, 30.63], [-12.878, -7.956, 30.63], [-6.816, 0.057, 30.63], [-9.089, -1.724, 30.63], [-11.362, -3.505, 30.63], [-13.636, -5.285, 30.63], [-12.12, -0.834, 30.63], [-14.394, -2.614, 30.63]]}, "structure_relaxed_by_DFT": {"cell_angstrom": [[-8.336, 0.0, 0.0], [0.0, -9.794, 0.0], [0.0, 0.0, 36.13]], "elements": ["O", "O", "O", "O", "Si", "Si", "O", "O", "Si", "Si", "O", "O", "O", "O", "Si", "Si", "O", "O", "Si", "Si", "O", "O", "O", "O", "O", "O", "O", "O", "Si", "Si", "O", "O", "Si", "Si", "O", "O", "O", "O", "Si", "Si", "O", "O", "Si", "Si", "O", "O", "O", "O", "O", "O", "O", "O", "Si", "Si", "O", "O", "Si", "Si", "O", "O", "O", "O", "Si", "Si", "O", "O", "Si", "Si", "O", "O", "O", "O", "O", "O", "O", "O", "Si", "Si", "O", "O", "Si", "Si", "O", "O", "O", "O", "Si", "Si", "O", "O", "Si", "Si", "O", "O", "O", "O", "Nb", "Nb", "Nb", "Nb", "Nb", "Nb", "Nb", "Nb", "Nb", "Nb", "Nb", "Nb", "Nb", "Nb", "Nb", "Nb", "Nb", "Nb", "Nb", "Nb", "Nb", "Nb", "Nb", "Nb", "Nb", "Nb", "Nb", "Nb", "Nb", "Nb", "Nb", "Nb", "Nb", "Nb", "Nb", "Nb", "Nb", "Nb", "Nb", "Nb", "Nb", "Nb", "Nb", "Nb"], "positions_angstrom": [[-5.527, -2.092, 5.5], [-5.527, -6.988, 5.5], [-7.74, -3.398, 6.55], [-7.74, -8.296, 6.55], [-0.417, -3.938, 7.697], [-0.417, -8.835, 7.697], [-0.844, -0.573, 7.425], [-0.844, -5.47, 7.425], [-4.929, -1.136, 6.72], [-4.929, -6.033, 6.72], [-5.401, -4.517, 6.678], [-5.401, -9.414, 6.678], [-5.673, -2.089, 7.857], [-5.673, -6.986, 7.857], [-6.161, -3.112, 6.639], [-6.161, -8.008, 6.639], [-1.748, -3.034, 7.692], [-1.748, -7.931, 7.692], [-2.122, -1.474, 7.845], [-2.122, -6.371, 7.845], [-3.333, -1.141, 6.838], [-3.333, -6.038, 6.838], [-7.99, -3.81, 9.103], [-7.99, -8.707, 9.103], [-2.543, -1.165, 9.364], [-2.543, -6.062, 9.364], [-5.753, -3.881, 10.438], [-5.753, -8.778, 10.438], [-7.338, -4.156, 10.53], [-7.338, -9.053, 10.53], [-7.6, -0.81, 10.88], [-7.6, -5.707, 10.88], [-2.906, -1.03, 10.928], [-2.906, -5.927, 10.928], [-3.278, -4.384, 11.217], [-3.278, -9.28, 11.217], [-4.184, -1.937, 11.312], [-4.184, -6.834, 11.312], [-4.594, -3.488, 11.488], [-4.594, -8.385, 11.488], [-8.035, -3.246, 11.67], [-8.035, -8.143, 11.67], [-0.061, -1.706, 11.965], [-0.061, -6.602, 11.965], [-1.648, -1.459, 11.833], [-1.648, -6.356, 11.833], [-5.116, -3.73, 12.998], [-5.154, -8.668, 12.983], [-7.941, -1.33, 13.463], [-7.973, -6.208, 13.47], [-3.092, -3.878, 14.706], [-3.07, -8.768, 14.554], [-4.672, -4.122, 14.496], [-4.658, -9.035, 14.473], [-4.971, -0.787, 14.823], [-5.02, -5.678, 14.745], [-0.144, -1.032, 14.955], [-0.166, -5.937, 14.973], [-0.57, -4.389, 15.177], [-0.55, -9.271, 15.095], [-1.448, -1.923, 15.298], [-1.467, -6.833, 15.32], [-1.822, -3.464, 15.606], [-1.835, -8.393, 15.516], [-5.502, -3.243, 15.565], [-5.444, -8.133, 15.558], [-5.718, -1.689, 15.943], [-5.718, -6.58, 15.892], [-7.294, -1.369, 15.991], [-7.302, -6.312, 15.982], [-2.137, -3.585, 17.182], [-2.233, -8.648, 17.053], [-5.097, -1.399, 17.396], [-5.074, -6.207, 17.315], [-1.435, -3.671, 19.749], [-1.458, -8.454, 19.564], [-2.611, -3.95, 18.679], [-2.665, -8.872, 18.585], [-3.024, -0.627, 18.826], [-2.965, -5.523, 18.742], [-6.962, -0.732, 20.005], [-6.883, -5.634, 19.812], [-7.414, -4.486, 18.748], [-7.486, -9.604, 18.73], [-7.724, -2.133, 20.117], [-7.63, -7.03, 19.594], [-8.187, -3.643, 19.945], [-8.212, -8.506, 19.722], [-3.911, -3.065, 19.071], [-3.95, -7.958, 18.932], [-4.357, -1.533, 18.818], [-4.309, -6.404, 18.716], [-5.381, -0.992, 19.96], [-5.306, -5.87, 19.873], [-7.524, -4.724, 21.07], [-7.648, -9.382, 21.049], [-9.137, -6.686, 23.565], [-11.328, -8.424, 23.542], [-9.952, -3.933, 23.6], [-12.178, -5.698, 23.54], [-14.368, -7.439, 23.573], [-8.26, -9.289, 23.31], [-10.57, -1.25, 23.54], [-12.934, -3.071, 23.539], [-6.912, -4.821, 23.328], [-13.558, -0.398, 23.589], [-7.587, -2.159, 23.592], [-7.583, -7.061, 25.835], [-9.834, -8.848, 25.843], [-8.356, -4.401, 25.82], [-10.628, -6.18, 25.861], [-12.873, -7.943, 25.862], [-6.809, 0.074, 25.818], [-9.085, -1.707, 25.857], [-11.381, -3.493, 25.866], [-13.665, -5.273, 25.844], [-12.122, -0.834, 25.865], [-14.417, -2.618, 25.856], [-9.096, -6.616, 28.218], [-11.37, -8.396, 28.218], [-9.854, -3.944, 28.218], [-12.128, -5.725, 28.218], [-14.401, -7.506, 28.218], [-8.339, -9.286, 28.218], [-10.612, -1.273, 28.218], [-12.885, -3.054, 28.218], [-6.823, -4.835, 28.218], [-13.643, -0.383, 28.218], [-7.581, -2.164, 28.218], [-7.581, -7.061, 30.548], [-9.854, -8.841, 30.548], [-8.339, -4.39, 30.548], [-10.612, -6.17, 30.548], [-12.885, -7.951, 30.548], [-6.823, 0.062, 30.548], [-9.096, -1.718, 30.548], [-11.37, -3.499, 30.548], [-13.643, -5.28, 30.548], [-12.128, -0.828, 30.548], [-14.401, -2.609, 30.548]]}, "notes_on_the_results": {"warnings": ["The face's reconstructions come from short searches, so the film or the bare face may prefer yet another.", "By PET-MAD's energies of known phases, these two would react, by 0.27 eV an atom. This is their contact before any new phase has grown."], "why_null": "Values of work_of_adhesion_J_per_m2, work_to_part_J_per_m2, work_to_part_before_sides_relax_J_per_m2, work_to_part_by_PET_MAD_J_per_m2, given_back_as_sides_relax_J_per_m2, contact_angle_degrees, first_layer_above_highest_ceramic_atom_angstrom, first_layer_to_nearest_ceramic_atom, electron_barrier_with_HSE06_edges_eV and barrier_range_over_the_middle_atoms_eV that aren't known to be sound are left out."}, "run_times": ["search of a film's placings with PET-MAD (140 atoms): 285 s on 16 vCPUs (AMD EPYC).", "r²SCAN+rVV10 relaxation of a slab, 5 runs (44 to 140 atoms): 55 to 564 s each on 16 vCPUs (Intel Xeon).", "r²SCAN+rVV10 single point of a bare slab, 2 runs (96 atoms): 44 to 50 s each on 16 vCPUs (AMD EPYC, Intel Xeon).", "r²SCAN+rVV10 single point of a bare film in the DFT code, 2 runs (44 atoms): 48 to 93 s each on 16 vCPUs (Intel Xeon).", "r²SCAN+rVV10 single point of a joined cell, 2 runs (140 atoms): 77 to 324 s each on 16 vCPUs (AMD EPYC, Intel Xeon).", "r²SCAN+rVV10 single point of a crystal (12 atoms): 40 s on 16 vCPUs (Intel Xeon).", "HSE06 single point of a crystal (12 atoms): 16 s on 16 vCPUs (Intel Xeon).", "search of a film's placings with PET-MAD (140 atoms): 112 s on 16 vCPUs (Intel Xeon).", "r²SCAN+rVV10 relaxation of a joined cell (140 atoms): 407 s on 16 vCPUs (Intel Xeon).", "r²SCAN+rVV10 relaxation of a bare slab, 2 runs (96 atoms): 103 to 334 s each on 16 vCPUs (AMD EPYC, Intel Xeon).", "r²SCAN+rVV10 relaxation of a bare film in the DFT code, 2 runs (44 atoms): 74 to 251 s each on 16 vCPUs (AMD EPYC, Intel Xeon)."]}